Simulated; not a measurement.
{"formula": "CaIn2SnO6", "space_group": "R3", "property": "second-order optical susceptibility", "method": {"name": "r²SCAN perturbation theory to third order, for the electrons at low frequency with the ions held", "program": "The DFT code, with our own scripts for the figures over directions", "known_error": "In our tests on 17 crystals with gaps over 1.5 eV in r²SCAN, a main entry was typically 15% from the one measured with infrared light and at worst 3 times it, in NaNO₂, and small entries were far rougher."}, "notes": ["The response has local fields but no excitons, and keeps r²SCAN's own gap, which is about 2.4 eV on its k-mesh, though a mesh can miss the band edges.", "d is half of χ⁽²⁾, in Voigt's notation with x along a and z along c. Symmetry, and Kleinman's at low frequency, gives the entries that aren't listed, and all change sign in the inverted crystal.", "A powder's d is Kurtz and Perry's root mean square over orientations, which ignores phase matching. The largest d is a size, without its sign.", "Miller's ratio is the powder's d over the cube of the mean linear susceptibility.", "Where a cation has a lone pair, as Pb, Bi and Sn can, r²SCAN can greatly overstate the polar distortion, as it did in PbTiO₃ and Sn₂P₂S₆.", "The values leave out spin–orbit coupling.", "The remaining notes are on the crystal's structure and ground state.", "The gap of an oxide of Zn, Cd, In or tetravalent Sn in r²SCAN is often half the real one."], "values": {"powder_d_pm_per_V": 1.28, "largest_d_with_pump_and_harmonic_polarised_alike_pm_per_V": 1.66, "light_polarised_for_that_d": "at θ = 60° from z and φ = 56° from x", "d_pm_per_V": {"d33": -1.41, "d11": 1.14, "d31": -0.64, "d22": 0.26}, "refractive_indices_for_light_polarised": {"across c": 2.03, "along c": 1.983}, "miller_ratio_pm_per_V": 0.045}, "structure": {"cell": {"a": 5.53, "c": 14.744}, "sites": [["Ca", "3a", 0, 0, 0], ["In", "3a", 0, 0, 0.2156], ["In", "3a", 0, 0, 0.7206], ["Sn", "3a", 0, 0, 0.5128], ["O", "9b", 0.0118, 0.3579, 0.7827], ["O", "9b", 0.0635, 0.6897, 0.2755]], "relaxed_in": "r²SCAN", "starting_structure": "a calculated one from the Alexandria database"}, "ground_state": {"method": "r²SCAN", "program": "dft", "energy_above_hull_meV_per_atom": 35, "magnetic_order": "none"}, "run_times": {"this_property": ["r²SCAN DFPT Raman tensors and χ⁽²⁾ with their ground state (10 atoms, 4×4×4 k-mesh, 6×6×6 k-mesh for the density and further k-points of its own for the field's response): 2.8 min on 16 vCPUs (Intel Xeon)."]}}